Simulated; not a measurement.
{"material": "amorphous Si₆₂Y₃₈ oxide", "nominal_atomic_percent": {"O": 64.41, "Si": 22.06, "Y": 13.52}, "how_its_cells_were_made": "The learned potential PET-MAD-S 1.6 cooled 6 melts of about 103 atoms (starting temperature 3700 to 4300 K) at 80 to 94 K/ps, with its pressure corrected to DFT's, to 45% of their starting temperature, and then to 300 K in a few ps. VASP, in r²SCAN+rVV10 without spin, then relaxed each glass's atoms and volume at 0 K. Springs kept the hot anions from pairing. So fast a quench leaves more disorder than a real glass has, and the composition may really crystallise or unmix.", "cell": "Number 2 of 6. One cell's values scatter about the glass's.", "atoms_in_the_cell": {"O": 67, "Si": 23, "Y": 14}, "structure": {"method": "A learned potential's quench, last relaxed in r²SCAN+rVV10 by our DFT code.", "cubic_cell_side_angstrom": 11.233, "positions_angstrom": {"O": [[10.59, 6.76, 1.37], [3.03, 0.7, 3.64], [4.46, 1.5, 9.51], [9.03, 10.9, 6.78], [1.12, 5.33, 2.7], [8.67, 5.96, 5.66], [7.24, 1.71, 1.08], [10.1, 9.96, 4.6], [2.15, 1.15, 0.57], [6.71, 5.72, 1.12], [10.63, 1.44, 9.86], [9.9, 8.23, 6.86], [7.87, 8.66, 9.08], [6.38, 0.99, 3.34], [9.39, 2.06, 3.27], [2.27, 10.92, 8.63], [2.54, 11.16, 6.02], [4.65, 10.06, 4.81], [4.49, 5.81, 2.63], [2.24, 6.23, 7.28], [5.36, 2.28, 6.64], [7.96, 2.19, 5.67], [8.99, 9.86, 0.0], [6.15, 10.82, 10.71], [0.67, 1.81, 3.04], [6.66, 0.1, 5.87], [10.46, 0.37, 1.35], [0.26, 4.59, 5.5], [6.9, 5.9, 3.73], [8.26, 10.48, 2.43], [6.46, 8.73, 6.31], [2.37, 9.31, 3.98], [10.78, 4.08, 9.75], [11.08, 5.77, 8.02], [3.98, 7.38, 5.72], [7.53, 1.47, 8.08], [8.64, 7.9, 3.72], [3.57, 3.69, 8.59], [8.58, 5.62, 8.76], [1.39, 3.0, 7.5], [9.9, 7.49, 10.29], [2.86, 7.61, 1.51], [3.39, 3.38, 11.22], [4.8, 9.16, 1.98], [8.56, 3.11, 10.38], [9.55, 3.64, 7.41], [3.11, 9.94, 11.22], [6.06, 3.65, 2.68], [10.19, 9.85, 8.94], [0.62, 8.85, 11.15], [5.83, 3.56, 10.19], [1.09, 6.17, 10.81], [9.57, 5.41, 3.34], [10.86, 2.09, 5.74], [4.79, 8.12, 10.81], [6.05, 6.41, 9.11], [3.62, 5.85, 10.22], [10.44, 9.14, 2.16], [10.6, 2.9, 0.94], [0.24, 10.59, 6.99], [1.99, 8.7, 6.98], [4.78, 1.58, 1.39], [4.0, 7.9, 8.44], [2.17, 2.72, 5.06], [4.76, 10.62, 7.4], [2.87, 2.99, 2.43], [11.13, 7.38, 3.95]], "Si": [[10.06, 9.78, 7.26], [6.79, 1.59, 6.63], [10.54, 1.82, 2.17], [1.79, 10.3, 7.21], [2.15, 2.07, 3.57], [6.02, 5.28, 2.48], [4.33, 3.11, 9.86], [10.1, 8.7, 3.67], [0.03, 7.35, 11.21], [3.27, 2.12, 1.08], [4.64, 6.94, 9.66], [3.1, 10.59, 4.55], [8.39, 6.36, 4.11], [6.19, 2.13, 2.22], [5.65, 10.09, 6.17], [9.91, 4.78, 8.48], [9.21, 8.92, 9.9], [11.0, 6.13, 2.77], [10.13, 2.8, 10.6], [9.53, 10.26, 1.47], [0.85, 3.15, 5.99], [3.78, 8.7, 0.77], [3.18, 7.51, 7.07]], "Y": [[8.48, 0.29, 4.46], [1.74, 4.95, 8.99], [6.86, 1.56, 10.17], [3.47, 1.78, 7.38], [3.96, 7.85, 3.63], [6.27, 10.72, 1.59], [4.51, 10.24, 9.51], [2.7, 5.47, 1.18], [0.26, 6.74, 6.22], [9.84, 1.48, 7.7], [7.64, 7.3, 7.47], [9.4, 3.69, 5.07], [7.32, 5.09, 10.44], [1.06, 10.87, 10.69]]}}, "density": {"method": "The volume that VASP's r²SCAN+rVV10 gave after the learned potential's quench.", "known_error": "It was 4% from the measured density (root mean square) in 45 oxide glasses and dense films.", "g_per_cm3": 3.47}, "thermal_conductivity": {"method": "Calculated by the harmonic theory of Allen and Feldman, in r²SCAN+rVV10 without spin, by our plane-wave PAW DFT code. That relaxed the cell's atoms again at its volume, to 0.003 eV/Å, and found its force constants by perturbation theory, at 500 eV and Γ. They were interpolated to 4×4×4 wavevectors, with the long-ranged forces of the Born charges. A mode's diffusivity sums its couplings to the others by the heat flux, and we gave that sum's delta function a Gaussian's standard deviation of 1.3 meV, which is four spacings of the lower half of the modes. The modes have Bose–Einstein statistics, and the structure is frozen at every temperature. Anharmonicity, the long free paths of sound waves, any electrons' heat and a film's interfaces are left out.", "known_error": "It usually reads low, and it failed its check on films. For about 55 bulk oxide glasses at room temperature, it gave a median 0.8 of the measured value, and 0.65 to 1.1 for eight in ten. About a quarter of those were measured as diffusivities, which we multiplied by our own heat capacities. For 19 oxide and nitride films the median was 0.8 too, but that range was 0.5 to 1.6, and it predicted the changes between one laboratory's films no better than assuming none. In–Zn and In–Ga–Zn oxides read 0.45 to 0.75, and no oxide of Hf or Zr could be checked. Other temperatures are nearly unchecked, and the cold values can be much lower still, as Si₃N₄'s was at 100 K.", "at_300_k_w_per_m_k": 0.679, "along_x_y_and_z_at_300_k_w_per_m_k": [0.644, 0.625, 0.768], "by_temperature_w_per_m_k": {"100 K": 0.364, "150 K": 0.488, "200 K": 0.573, "250 K": 0.634, "300 K": 0.679, "400 K": 0.742, "500 K": 0.781, "600 K": 0.807}}, "dielectric_response": {"method": "Perturbation theory in r²SCAN+rVV10 by our DFT code, on a shifted 2×2×2 mesh, with the ions' part from the harmonic modes at Γ. One soft mode can dominate that part in a cell.", "known_error": "These weren't themselves checked against measurements. In 356 oxide cells both constants were a median 2% above those of a method in VASP, whose static constant erred by about 25% against measured oxides. That one was 1.6 to 1.8 times too high for five of nine films with much La or Zr, and only 0.4 to 0.6 of the four highest measured constants, those of Nb₂O₅, SrTa₂O₆, LaLuO₃ and a bismuth borate.", "electronic_dielectric_constant": 2.82, "static_dielectric_constant": 8.27, "mean_born_charges_e": {"O": -1.86, "Si": 3.23, "Y": 3.61}}, "run_times": ["r²SCAN+rVV10 relaxation, perturbation theory with a field and Allen–Feldman sums in our DFT code (104 atoms): 493 s on 16 vCPUs (AMD EPYC)."]}